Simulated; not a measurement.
{"formula": "TlScSe4", "space_group": "P4/nbm", "property": "band gap", "method": {"name": "HSE06, without phonons or spin–orbit coupling, but for the values that name the coupling", "program": "dft", "known_error": "In our tests on 27 semiconductors to which it gave under 1 eV, HSE06 missed the measured gap by 0.2 eV on average."}, "notes": ["HSE06's band edges were sought on its k-mesh, at points where the ground state's bands lie at or near their edges, and where its own levels pointed to a narrower gap. So a place that symmetry doesn't fix is usually taken from those bands, and is only rough.", "The change that spin–orbit coupling makes to the gap is from HSE06 made self-consistent with it.", "Coordinates of k are in the reciprocal axes of the conventional cell."], "values": {"band_gap_eV": 0.77, "gap_type": "indirect", "valence_top_at": "Z", "conduction_bottom_at": "near k = (0.28, 0.28, 0.46)", "least_direct_gap_eV": 2.0, "least_direct_gap_at": "Γ", "band_gap_with_spin_orbit_eV": 0.74, "least_direct_gap_with_spin_orbit_eV": 1.77}, "structure": {"origin_choice": 2, "cell": {"a": 6.052, "c": 8.103}, "sites": [["Tl", "2a", 0.25, 0.25, 0], ["Sc", "2b", 0.25, 0.25, 0.5], ["Se", "8m", 0.11, 0.89, 0.3008]], "relaxed_in": "r²SCAN+rVV10", "starting_structure": "a calculated one, made by putting other elements into a structure from the Materials Project or the Crystallography Open Database and relaxing it with the learned potential PET-OMat"}, "ground_state": {"method": "r²SCAN+rVV10", "program": "dft", "energy_above_hull_meV_per_atom": 38, "band_gap_eV": 0.36, "band_gap_with_spin_orbit_eV": 0.34, "magnetic_order": "none"}, "run_times": {"this_property": ["HSE06 single point with band energies, 2 runs (12 atoms): 20 s (18 k-points, bands at 2 k-points) and 86 s (64 k-points, bands at 3 k-points) on 16 vCPUs (Intel Xeon).", "HSE06+SOC single point with band energies (12 atoms, 18 k-points, bands at 2 k-points): 2.0 min on 32 vCPUs (Intel Xeon).", "Together these used 91 vCPU-minutes."]}}